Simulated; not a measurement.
{"formula": "ZnMn2F6", "space_group": "P4_2/mnm", "property": "phonon spectrum", "method": {"name": "harmonic phonons by finite displacements in r²SCAN+U", "program": "The DFT code for the forces and phonopy 4.13 for the interpolation, with our own scripts for the force constants and sums", "known_error": "In our tests of r²SCAN on magnetic insulators, mostly with a U, the highest optical frequency at Γ, without any longitudinal shift, was typically 1% from the measured one and at worst 35% (17 crystals), and the entropy, which lacks the spins' part, up to 22% too low (4)."}, "notes": ["The force constants are from frozen waves at 6 distinct wavevectors, on a superlattice that is at least 9 Å across.", "The LO–TO splitting is from Born charges and ε∞ found by perturbation theory with PBEsol+U, on the crystal as relaxed in PBEsol+U, with a U of 3.9 eV on Mn, so the longitudinal modes and the highest frequency are less sure than the rest.", "On a superlattice under 10 Å across the displacements may be off by 5% or more, since it has few of the long waves on which they rest.", "The sums over the modes are given whether or not the crystal survives to each temperature, and leave out anharmonicity, thermal expansion and the spins' part.", "An instability between the calculated wavevectors could be missed, as could a weak one to a uniform strain.", "The Debye temperature is that of a Debye spectrum with the same mean frequency, and can lie far from the usual one, which rests on the sound waves.", "The dispersion's lines are in the reciprocal axes of the conventional cell, and run from Γ up to the wave that doubles the primitive cell. A point with * is interpolated, which is least sure for the lowest branches, and can make a real mode imaginary. At ζ = 0 the longitudinal modes have their shift for that direction. On a superlattice under 10 Å across, a low mode with * can be off by half or more, as one was in our test of HfVGe.", "The remaining notes are on the crystal's structure and ground state.", "In our tests on five chlorides and bromides, the gap in r²SCAN with a U was up to 1.5 eV too narrow. We have tested no fluoride, whose gap may be several eV too narrow.", "r²SCAN+U can choose the wrong magnetic order, or give one to a crystal that really has none."], "structure": {"cell": {"a": 4.827, "c": 9.751}, "sites": [["Zn", "2a", 0, 0, 0], ["Mn", "4e", 0, 0, 0.3337], ["F", "4f", 0.2968, 0.2968, 0], ["F", "8j", 0.3077, 0.3077, 0.3392]], "relaxed_in": "r²SCAN+U (U = 1.7 eV on Mn)", "starting_structure": "a calculated one from the Alexandria database"}, "values": {"has_imaginary_modes": false, "highest_frequency_cm-1": 498, "optical_frequencies_at_gamma_cm-1": [52, 85, 85, 88, 88, 108, 118, 124, 140, 140, 144, 144, 160, 160, 185, 196, 200, 200, 201, 201, 206, 208, 231, 236, 236, 239, 239, 252, 252, 290, 293, 293, 299, 299, 322, 326, 335, 340, 345, 351, 351, 357, 357, 364, 368, 368, 449, 453, 458, 465, 491], "frequencies_at_zone_boundary_cm-1": {"Z": [44, 44, 47, 47, 73, 73, 105, 105, 108, 108, 144, 144, 152, 152, 158, 158, 161, 161, 163, 163, 164, 164, 223, 223, 232, 232, 239, 239, 254, 254, 256, 256, 270, 270, 312, 312, 322, 322, 339, 339, 347, 347, 353, 353, 362, 362, 364, 364, 444, 444, 468, 468, 483, 483], "A": [57, 57, 69, 69, 72, 72, 133, 133, 134, 134, 136, 136, 136, 136, 138, 138, 145, 145, 156, 156, 176, 176, 179, 179, 246, 246, 258, 258, 272, 272, 278, 278, 291, 291, 302, 302, 308, 308, 318, 318, 325, 325, 347, 347, 360, 360, 364, 364, 444, 444, 456, 456, 465, 465], "M": [59, 59, 62, 62, 83, 83, 88, 88, 131, 131, 133, 133, 134, 134, 135, 135, 156, 156, 160, 160, 212, 212, 212, 212, 232, 232, 235, 235, 240, 240, 295, 295, 306, 306, 307, 307, 309, 309, 314, 314, 314, 314, 350, 350, 355, 355, 368, 368, 445, 445, 456, 456, 464, 464], "X": [83, 83, 97, 97, 102, 102, 108, 108, 114, 114, 127, 127, 150, 150, 153, 153, 159, 159, 178, 178, 180, 180, 190, 190, 237, 237, 240, 240, 246, 246, 247, 247, 274, 274, 279, 279, 305, 305, 314, 314, 317, 317, 350, 350, 397, 397, 400, 400, 443, 443, 446, 446, 496, 496], "R": [93, 93, 93, 93, 96, 96, 113, 113, 115, 115, 142, 142, 151, 151, 155, 155, 164, 164, 165, 165, 177, 177, 183, 183, 223, 223, 228, 228, 256, 256, 266, 266, 275, 275, 285, 285, 297, 297, 302, 302, 324, 324, 375, 375, 377, 377, 404, 404, 426, 426, 470, 470, 487, 487]}, "dispersion_cm-1": {"(ζ, 0, 0)": {"ζ = 0": [0, 0, 0, 52, 85, 85, 88, 88, 108, 118, 124, 140, 140, 144, 147, 160, 185, 196, 198, 200, 201, 201, 206, 208, 210, 231, 236, 236, 239, 239, 252, 255, 290, 293, 293, 299, 299, 322, 326, 335, 340, 345, 351, 351, 357, 357, 364, 368, 449, 453, 458, 465, 491, 491], "ζ = 1/4*": [45, 67, 75, 84, 86, 88, 99, 100, 109, 112, 125, 136, 141, 148, 155, 157, 164, 165, 183, 185, 194, 205, 205, 207, 222, 227, 238, 238, 243, 249, 250, 257, 277, 285, 291, 297, 301, 310, 310, 311, 314, 331, 342, 361, 375, 377, 393, 413, 434, 442, 456, 457, 493, 494], "ζ = 1/2": [83, 83, 97, 97, 102, 102, 108, 108, 114, 114, 127, 127, 150, 150, 153, 153, 159, 159, 178, 178, 180, 180, 190, 190, 237, 237, 240, 240, 246, 246, 247, 247, 274, 274, 279, 279, 305, 305, 314, 314, 317, 317, 350, 350, 397, 397, 400, 400, 443, 443, 446, 446, 496, 496]}, "(ζ, ζ, 0)": {"ζ = 0": [0, 0, 0, 52, 85, 85, 88, 88, 108, 118, 124, 140, 140, 144, 147, 160, 185, 196, 198, 200, 201, 201, 206, 208, 210, 231, 236, 236, 239, 239, 252, 255, 290, 293, 293, 299, 299, 322, 326, 335, 340, 345, 351, 351, 357, 357, 364, 368, 449, 453, 458, 465, 491, 491], "ζ = 1/4*": [41, 60, 72, 81, 95, 101, 102, 107, 119, 125, 130, 133, 138, 140, 144, 155, 158, 169, 170, 171, 178, 197, 217, 220, 225, 226, 237, 240, 241, 245, 245, 271, 276, 281, 298, 299, 304, 306, 306, 326, 328, 339, 348, 352, 356, 368, 401, 406, 432, 432, 459, 462, 477, 493], "ζ = 1/2": [59, 59, 62, 62, 83, 83, 88, 88, 131, 131, 133, 133, 134, 134, 135, 135, 156, 156, 160, 160, 212, 212, 212, 212, 232, 232, 235, 235, 240, 240, 295, 295, 306, 306, 307, 307, 309, 309, 314, 314, 314, 314, 350, 350, 355, 355, 368, 368, 445, 445, 456, 456, 464, 464]}, "(0, 0, ζ)": {"ζ = 0": [0, 0, 0, 52, 85, 85, 88, 88, 108, 118, 124, 140, 140, 144, 144, 160, 160, 185, 196, 200, 200, 201, 201, 206, 208, 231, 236, 236, 239, 239, 252, 252, 293, 293, 299, 299, 322, 326, 335, 340, 345, 351, 351, 357, 357, 364, 368, 368, 449, 453, 457, 465, 468, 491], "ζ = 1/4*": [23, 23, 55, 58, 67, 67, 93, 100, 100, 132, 139, 143, 143, 145, 145, 158, 159, 159, 176, 179, 179, 201, 214, 220, 220, 229, 235, 242, 242, 250, 250, 257, 281, 281, 308, 308, 322, 325, 336, 341, 346, 349, 349, 359, 359, 361, 366, 366, 444, 450, 462, 468, 474, 489], "ζ = 1/2": [44, 44, 47, 47, 73, 73, 105, 105, 108, 108, 144, 144, 152, 152, 158, 158, 161, 161, 163, 163, 164, 164, 223, 223, 232, 232, 239, 239, 254, 254, 256, 256, 270, 270, 312, 312, 322, 322, 339, 339, 347, 347, 353, 353, 362, 362, 364, 364, 444, 444, 468, 468, 483, 483]}}, "density_of_states": {"bin_width_cm-1": 25, "percent_of_modes": [0, 1, 3, 8, 6, 10, 9, 6, 3, 7, 7, 7, 9, 2, 7, 3, 1, 4, 4, 3]}, "mean_frequency_cm-1": 245, "mean_frequency_by_element_cm-1": {"Zn": 187, "Mn": 201, "F": 269}, "debye_temperature_of_the_mean_frequency_K": 470, "widest_gap_cm-1": 0, "zero_point_energy_meV_per_atom": 45.5, "vibrational_free_energy_meV_per_atom": {"50 K": 45, "100 K": 43, "200 K": 30, "298 K": 8, "600 K": -101, "1000 K": -304}, "vibrational_entropy_J_per_K_mol_atoms": {"50 K": 1.9, "100 K": 7.1, "200 K": 17.7, "298 K": 25.9, "600 K": 42.1, "1000 K": 54.6}, "isochoric_heat_capacity_J_per_K_mol_atoms": {"50 K": 4.3, "100 K": 11.3, "200 K": 19.0, "298 K": 21.8, "600 K": 24.1, "1000 K": 24.6}, "isochoric_specific_heat_at_298_K_J_per_g_K": 0.679, "mean_on_site_force_constant_N_per_m": {"Zn": 170, "Mn": 164, "F": 97}, "rms_displacement_along_one_axis_at_298_K_Å": {"Zn": 0.089, "Mn": 0.093, "F": 0.118}, "rms_displacement_along_one_axis_at_0_K_Å": {"Zn": 0.043, "Mn": 0.045, "F": 0.066}, "rms_displacement_by_axis_at_298_K_Å": {"Zn": {"c": 0.08, "perpendicular to c": 0.094}, "Mn": {"c": 0.083, "perpendicular to c": 0.098}, "F": {"c": 0.101, "perpendicular to c": 0.125}}}, "ground_state": {"method": "r²SCAN+U", "program": "dft", "energy_above_hull_meV_per_atom": 3, "magnetic_order": "antiferromagnetic"}, "notes_on_the_results": {"notes": ["The optical frequencies at Γ are without the shift of the longitudinal modes, which takes none above the highest.", "The zone's boundary is listed only where a wave doubles the cell. The softest mode there has 42% of its kinetic energy on Mn, 36% on F and 23% on Zn, and moves the atoms mostly perpendicular to c.", "The spectrum has no gap wider than 6 cm⁻¹.", "The forces are those of its calculated antiferromagnetic order at 0 K."]}, "run_times": {"this_property": ["r²SCAN+U single point (18 atoms, 64 k-points, spin-polarised): 34 s on 4 vCPUs (AMD EPYC).", "r²SCAN+U single point, 41 runs (spin-polarised): from 12 s (18 atoms, 64 k-points) to 39 s (36 atoms, 32 k-points) on 16 vCPUs (AMD EPYC), summing to 18 min.", "PBEsol+U single point, 2 runs (18 atoms, spin-polarised): 14 s (75 k-points) and 35 s (192 k-points) on 4 vCPUs (AMD EPYC).", "PBEsol+U relaxation (18 atoms, 75 k-points, spin-polarised, 5 steps): 11 s on 16 vCPUs (AMD EPYC).", "PBEsol+U single point with band energies (18 atoms, 192 k-points, bands at 46 k-points, spin-polarised): 16 s on 16 vCPUs (AMD EPYC).", "PBEsol+U single point with band energies (18 atoms, 192 k-points, bands at 13 k-points, spin-polarised): 34 s on 4 vCPUs (AMD EPYC).", "PBEsol+U DFPT permittivity and Born charges with their ground state (18 atoms, 75 k-points, further k-points of its own for the field's response, spin-polarised): 31 s on 16 vCPUs (AMD EPYC).", "phonopy, phonon spectrum and thermal properties from given force constants (18 atoms): 5 s on 4 vCPUs (Intel Xeon).", "phonopy, phonon density of states from given force constants (18 atoms): 2 s on 4 vCPUs (Intel Xeon).", "phonopy, phonon dispersion from given force constants (18 atoms): 2 s on 4 vCPUs (Intel Xeon).", "Together these used 5.3 vCPU-hours."]}}